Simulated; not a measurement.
{"formula": "PaCoP", "space_group": "P-3m1", "property": "orbital make-up of the electronic states", "method": {"name": "r²SCAN, with Löwdin's projections of the states", "program": "our DFT code", "known_error": "In our tests on 61 crystals, our DFT code and VASP agreed within 0.05 eV on a centre and 1 point on a share nine times in ten, but another choice of orbitals often changes a share by 10 to 60% of itself, and typically moves a centre by 0.1 eV, or by 0.3 for an early metal's d and 0.7 for a metal's p."}, "notes": ["Our DFT code projects the states on free atoms' orbitals, made orthogonal by Löwdin's method, and our own script averages over energy, so counts and shares are approximate.", "A shell's centre is the mean energy of the middle 80% of its filled states, over all its element's atoms, and its marks are the means around their 10% and 90% points. Its count includes its share of the bonds, so a formally empty shell has one too.", "Energies are from the Fermi level, and states are counted down to −12 eV, or −17 for Pa 6d and P 3p. A shell may have gaps between its marks, so its centre is a mean and needn't be a level. Weight in a distant band can pull a mark far out, and the centre too.", "In reality the 5f states of Pa are much changed by spin–orbit coupling and by correlation, which are left out, so their figures are only a rough guide.", "Densities of states are of both spins, and are converged to about 5%, except beside narrow peaks and in dips. Those at the Fermi level are averaged over about 0.1 eV, so beside a steep edge they take in its tail.", "The rest of the states lies in shells that aren't named, such as most elements' outer s, or in no orbital, as between the atoms. Most metals' empty p shells aren't projected on, so their neighbours' counts and shares take in part of that weight.", "The d shell of Pa is wide enough to take in part of the neighbours' states, so its weight in the filled states and at the Fermi level can be too high.", "The remaining notes are on the crystal's structure and ground state.", "Few compounds of Pa have been made, so a missing competing phase is likelier than usual.", "DFT can miss strong correlation in the 5f bands of protactinium, so the real states at the Fermi level may be quite different."], "structure": {"cell": {"a": 3.855, "c": 7.669}, "sites": [["Pa", "1a", 0, 0, 0], ["Pa", "1b", 0, 0, 0.5], ["Co", "2d", "1/3", "2/3", 0.2308], ["P", "2d", "1/3", "2/3", 0.739]], "relaxed_in": "r²SCAN", "starting_structure": "a calculated one from the Open Quantum Materials Database"}, "values": {"filled_shells": {"Pa 6d": {"electrons_per_atom": 3.3, "centre_eV": null, "lower_mark_eV": null, "upper_mark_eV": -0.5}, "Pa 5f": {"electrons_per_atom": 1.6, "centre_eV": -1.48, "lower_mark_eV": -4.4, "upper_mark_eV": -0.2}, "Co 3d": {"electrons_per_atom": 7.9, "centre_eV": -2.03, "lower_mark_eV": -4.2, "upper_mark_eV": -0.9}, "P 3p": {"electrons_per_atom": 3.4, "centre_eV": -4.28, "lower_mark_eV": -5.9, "upper_mark_eV": -1.5}}, "states_at_the_fermi_level_per_eV_per_atom": 0.69, "mean_states_per_eV_per_atom_in_ranges_from_the_fermi_level": {"−1.5 to 0 eV": 1.0, "−0.3 to 0 eV": 0.75, "0 to 0.3 eV": 0.69, "0 to 1.5 eV": 2.36}, "shares_at_the_fermi_level_percent": {"Pa 5f": 46, "Pa 6d": 27, "Co 3d": 17, "P 3p": 3, "the rest": 6}, "states_at_the_fermi_level_per_eV_per_atom_of_its_element": {"Pa 6d": 0.56, "Pa 5f": 0.96, "Co 3d": 0.35, "P 3p": 0.07}}, "ground_state": {"method": "r²SCAN", "program": "our DFT code", "energy_above_hull_meV_per_atom": 0, "magnetic_order": "none"}, "notes_on_the_results": {"notes": ["Part of Pa 6d lies far down, among the s bands, which pull its lower mark down to −8.9 eV, and can pull its centre too, which comes out at −3.21 eV, so neither is given as a value.", "Within 1.5 eV of the Fermi level the density of states, per eV and atom and averaged over about 0.1 eV, is highest (4.25) at +1.40 eV. Within 1.5 eV of the Fermi level it is lowest (0.49) at −0.55 eV."]}, "run_times": {"this_property": ["Our DFT code, r²SCAN single point with density of states (6 atoms, 605 k-points, 3,600-point k-mesh for the density of states): 11 s on 16 vCPUs (AMD EPYC)."]}}